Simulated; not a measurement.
{"fragment": "CH3O", "formula": "CH3O", "face": "PtSi(011)", "about": "Part of a network of reactions for the thermal atomic layer deposition of PtSi on itself. The slab was cut from the crystal at rev-vdW-DF2's lattice (a = 5.657, b = 3.626, c = 5.967 Å), and is 8.2 Å thick, with its lowest 50% of atoms held and Si outermost. In rev-vdW-DF2 it had the lowest surface energy of 37 endings of 9 low-index faces that aren't polar, each in its smallest cell, at chemical potentials midway between those of the film's equilibria with its two neighbouring solids. In rev-vdW-DF2's tests of this slab with Cl, CO and an adatom, a finer k-mesh than the energies' moved an energy of adsorption by up to 0.02 eV (1.4%), and more held layers by 0.11 eV (9.7%), where the percentages are of those energies' mean size.", "method": "Plane-wave PAW DFT. rev-vdW-DF2 made the structures and vibrations, from starts that learned potentials proposed, and r²SCAN+rVV10, optB88-vdW and RPBE are single points on those structures. optB88-vdW is close kin to rev-vdW-DF2, so their agreement shows little, and RPBE has no dispersion, so it binds large fragments too weakly. A star marks what is adsorbed. Each fragment is alone in its cell on a clean face, where a film that grows is crowded and rough. Energies are electronic, with no zero-point energy unless they say so. The slab is Pt48Si48, with its lowest 48 atoms held, in a cell of 1.58 nm² by 25 Å, with a dipole correction. Its k-mesh is 2×2 shifted for structures and 2×2 shifted for energies, which are extrapolated from a Gaussian smearing of 0.2 eV. Each energy had a search for lower electronic states. rev-vdW-DF2's also tested for a magnet, and the other methods have spin only where it found one. Free molecules and solids were relaxed in rev-vdW-DF2 too, in cells and meshes of their own, and each method has one cutoff for them and the slab. Atoms count as bonded within 1.22 times the sum of their covalent radii plus 0.1 Å, and hollows of different stacking aren't told apart. Wavenumbers are with the slab held still, so by the reduced mass the stretch of a bond to one of its atoms is too low, by up to about half where that atom is much the lighter.", "search": "The learned potential PET-MAD relaxed 40 starts, which were made by docking it at random sites. It then tried 16 changes to the lowest. Another learned potential relaxed 96 more starts. DFT relaxed 5 of the proposed structures.", "known_errors": ["Against 9 binding energies of H, O and small molecules on Ru, Rh and Ir, derived from measurements, the mean absolute error was 0.33 eV (29% of the mean size) in rev-vdW-DF2, 0.49 (43%) in r²SCAN+rVV10, 0.33 (29%) in optB88-vdW and 0.29 (25%) in RPBE. In rev-vdW-DF2, all of them were too strong. RPBE's error is mostly that of NH₃ and two alkanes, which it binds too weakly or not at all. In rev-vdW-DF2, 7 differences between them of over 0.2 eV (0.61 on average) were 25% off, and 100% had the right sign. So rev-vdW-DF2 missed our pass mark (0.2 eV and 25%, with differences under 50% off and 85% right in sign). Trends between faces are barely tested. No measured case had a halogen, a precursor or a large ligand, or was on Mo or a compound.", "A random 75 early fragments were searched again, about three times as hard and from another seed. In rev-vdW-DF2 that found a state over 0.1 eV lower (3% of a mean formation energy) in 6 of them, by at most 0.8 eV. The larger ones among them had had about 50 to 65 starts on PET-MAD, where later ones have 112."], "first_starts_that_became_something_else_on_PET-MAD": {"HCHO* + H*": 3}, "formation_energy_eV": {"reaction": "CH4(g) + H2O(g) → CH3O* + 1.5 H2(g)", "rev-vdW-DF2": -0.47, "r²SCAN+rVV10": -0.58, "optB88-vdW": -0.56, "RPBE": 0.09, "range": "0.67 eV, 158% of their mean size (0.11 eV without RPBE)", "signs": "differ, but only by RPBE's"}, "in_rev-vdW-DF2": {"bonded": "O to 1 Si", "bonds_to_the_slab_Å": {"O5–Si(s)": [1.64]}, "own_bonds_Å": {"C1–H2": 1.1, "C1–H3": 1.1, "C1–H4": 1.1, "C1–O5": 1.43}, "bader_charge_e": -0.78, "bader_charges_e": {"C1": 0.49, "H2": 0.02, "H3": 0.03, "H4": 0.01, "O5": -1.34}, "work_function_eV": {"clean": 5.07, "with_it": 4.88}, "largest_move_of_a_slab_atom_Å": 0.07, "structure_Å": "C1 0.00 0.00 2.37; H2 0.98 -0.37 2.02; H3 -0.18 -0.36 3.39; H4 0.01 1.10 2.37; O5 -1.06 -0.50 1.55; Si(s) -1.27 -0.26 -0.06"}, "run_times": ["a search for a fragment's poses with the learned potential PET-MAD (101 atoms): 193 s on 16 vCPUs (Intel Xeon).", "relaxations with a learned potential, and not DFT (101 atoms): 12 s on one shared H100.", "rev-vdW-DF2 relaxation of a slab, 6 runs (96 to 101 atoms): 43 to 669 s each on 16 vCPUs (AMD EPYC, Intel Xeon).", "rev-vdW-DF2 single point on a slab, with a search for lower electronic states, 3 runs (96 to 101 atoms): 25 to 381 s each on 16 vCPUs (AMD EPYC).", "r²SCAN+rVV10 single point on a slab, with a search for lower electronic states, 2 runs (96 to 101 atoms): 137 to 212 s each on 16 vCPUs (AMD EPYC).", "optB88-vdW single point on a slab, with a search for lower electronic states, 2 runs (96 to 101 atoms): 42 to 68 s each on 16 vCPUs (AMD EPYC).", "RPBE single point on a slab, with a search for lower electronic states, 2 runs (96 to 101 atoms): 25 to 38 s each on 16 vCPUs (AMD EPYC).", "rev-vdW-DF2 force constants of an adsorbate by finite differences in the DFT code (101 atoms): 2,274 s on 16 vCPUs (Intel Xeon)."]}